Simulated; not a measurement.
{"material": "amorphous Al₀.₆Sc₀.₄O₁.₂₉N₀.₁₄ on monolayer WS₂", "family": "amorphous insulators on monolayer channels", "design": {"channel": "WS2", "host": "Al", "guest": "Sc", "share": 0.4, "nitrogen": 0.1}, "what": "one periodic stack of amorphous Al₀.₆Sc₀.₄O₁.₂₉N₀.₁₄ and monolayer WS₂, with two interfaces", "formula": "Al33Sc22W12H8N9O73S24", "method": "A stack is periodic, with one perfect trigonal prismatic sheet of 12 formula units between the two faces of a film of the insulator. The film was melted and quenched alone by the learned potential PET-MAD, with every mass set to 25 u, and four hydrogens on each face, which extra anions balance (two H₂O in an oxide). Restraints kept it within 21 Å, the anions apart, and each hydrogen on an anion near its face. That potential, with D3's dispersion, laid the sheet on the film and set the stack's height. Then r²SCAN+rVV10 relaxed its atoms for up to about eight steps at Γ, and r²SCAN at one other k-point lined up the sheet and the film's middle by the potentials at their atoms. The insulator's edges are medians over 6 cells of the glass alone, which PET-MAD quenched and r²SCAN relaxed. They are from PBE0 with 1/ε∞ of exact exchange, in one snapshot of PET-MAD's zero-point and 300 K vibrations. The sheet is cut from the 2H crystal, as r²SCAN+rVV10 relaxes that. Its edges are the free sheet's in HSE06, each moved as spin–orbit coupling moves r²SCAN's. The code is our DFT code, but for the crystal, the spin–orbit shifts and the glass's ε∞, which are VASP's.", "check_against_measurements": {"summary": "This method failed its check, against 20 barriers for holes by photoemission on MoS₂ and WS₂ of one or more layers. A change of insulator was 1.31 eV off (root mean square), where 0.5 was allowed and predicting no change gives 1.28. The values were 1.0 eV off, and the worst, one each of TiO₂ and ZnO, 2.5 eV. Three changes of channel on silica were 0.95 eV off, against 0.57. Six conduction edges by internal photoemission were from 0.4 eV too low to 1.4 eV too high. These figures are from before hydrogen was tethered to the anions in the melt. The channel's gap, which the barrier for electrons subtracts, is unchecked, as are the density, the permittivity and the bonds.", "properties": {}}, "caveats": ["The barriers rest on the dipoles of the film's faces, which the potential and the assumed amount of hydrogen set, and the standard errors leave that out. The potential feels no long-range field, and nothing keeps a film unpolarised. So a stack's barriers are for the film's middle, between faces whose own can differ by 2 eV. An insulator that is grown on a sheet may meet it quite differently, and its screening of the sheet's gap isn't included.", "A stack has a gap if r²SCAN gives it over 0.3 eV at its one k-point. The others are averaged in, and the mean is unsound if they are the majority.", "By our own rule, a cell is partly crystallised if its cations' strongest Bragg peak is over half a perfect crystal's. Glassy ones have 0.15 to 0.4 of it, and some lie between.", "The hybrid's gaps of these glasses can miss those of real films by about 2 eV either way. Silica's is 9.9 eV against a measured 8.9 (Afanas'ev and Stesmans, 2000).", "The quick quench leaves defects in some films, such as molecules of water, or silicon with under four anions."], "against_photoemission": "This very pair wasn't compared. In the check's Al₂O₃ on monolayer WS₂, the barrier for holes is 0.32 eV above one group's measured value. Nitrogen moves the valence edge, and this design may miss by another amount.", "this_stack": {"electron_barrier_ev": 1.83, "hole_barrier_ev": 2.007, "r2scan_gap_at_one_k_point_ev": 1.912}, "mean_of_all_stacks": {"electron_barrier_ev": 2.027, "hole_barrier_ev": 1.811, "percent_with_a_gap": 100.0}, "partly_crystallised": false, "strongest_bragg_peak_of_the_cations": 0.206, "closest_pair_across_without_hydrogen": {"atoms": "S–O", "angstrom": 2.79}, "hydrogens_on_no_anion": 0, "oxygens_with_two_or_more_hydrogens": 0, "quench_ps": 14.7, "structure_from_learned_potential": {"lattice_angstrom": [[10.97, 0.0, 0.0], [-5.485, 9.5, 0.0], [0.0, 0.0, 24.986]], "sites_fractional": [["W", 0.1791, 0.6861, 0.0519], ["S", 0.8443, 0.3527, 0.9895], ["S", 0.8459, 0.3531, 0.1144], ["W", 0.3453, 0.0189, 0.0517], ["S", 0.0118, 0.6862, 0.9894], ["S", 0.013, 0.6861, 0.1145], ["W", 0.1789, 0.1861, 0.0517], ["S", 0.8434, 0.8505, 0.9905], ["S", 0.8468, 0.8538, 0.1156], ["W", 0.3459, 0.5212, 0.053], ["S", 0.0123, 0.1846, 0.9885], ["S", 0.0126, 0.1869, 0.1136], ["W", 0.5115, 0.853, 0.0533], ["S", 0.1806, 0.5201, 0.9894], ["S", 0.1775, 0.5188, 0.1146], ["W", 0.5123, 0.3528, 0.0524], ["S", 0.1766, 0.0168, 0.9898], ["S", 0.1791, 0.0202, 0.1133], ["W", 0.6787, 0.6868, 0.0536], ["S", 0.346, 0.3551, 0.991], ["S", 0.3461, 0.3537, 0.1143], ["W", 0.845, 0.0186, 0.0522], ["S", 0.5131, 0.6877, 0.9912], ["S", 0.5118, 0.6866, 0.1163], ["W", 0.6782, 0.1859, 0.0523], ["S", 0.3464, 0.8526, 0.9895], ["S", 0.3435, 0.8534, 0.115], ["W", 0.846, 0.5197, 0.0523], ["S", 0.5115, 0.1864, 0.9895], ["S", 0.5107, 0.1858, 0.1146], ["W", 0.0109, 0.8515, 0.0525], ["S", 0.679, 0.5209, 0.9905], ["S", 0.6791, 0.519, 0.1151], ["W", 0.0122, 0.353, 0.0513], ["S", 0.6776, 0.0183, 0.9902], ["S", 0.6794, 0.0206, 0.1152], ["Al", 0.2982, 0.599, 0.3279], ["Sc", 0.8404, 0.5548, 0.6666], ["Sc", 0.4339, 0.7357, 0.636], ["N", 0.8361, 0.2861, 0.4674], ["N", 0.6978, 0.6125, 0.6983], ["Al", 0.0697, 0.3504, 0.3196], ["O", 0.4433, 0.0752, 0.8133], ["Sc", 0.528, 0.8692, 0.5042], ["O", 0.2263, 0.7868, 0.6215], ["Sc", 0.3164, 0.954, 0.5749], ["N", 0.6623, 0.9779, 0.3061], ["Sc", 0.1077, 0.1434, 0.8742], ["O", 0.2954, 0.1916, 0.8991], ["N", 0.9514, 0.8818, 0.7648], ["Sc", 0.7418, 0.2147, 0.3052], ["Al", 0.1514, 0.8314, 0.6778], ["O", 0.6865, 0.8285, 0.4864], ["O", 0.2365, 0.408, 0.294], ["O", 0.335, 0.8462, 0.498], ["O", 0.4437, 0.3462, 0.2964], ["O", 0.7938, 0.1619, 0.6184], ["O", 0.447, 0.3253, 0.8095], ["O", 0.6146, 0.6775, 0.2656], ["O", 0.6816, 0.8679, 0.789], ["O", 0.4539, 0.5492, 0.7824], ["O", 0.0402, 0.1775, 0.4973], ["O", 0.2749, 0.1636, 0.4292], ["Al", 0.0729, 0.5508, 0.7169], ["O", 0.5255, 0.3988, 0.4046], ["Al", 0.087, 0.3056, 0.7826], ["O", 0.0147, 0.538, 0.6498], ["O", 0.7005, 0.4984, 0.5984], ["O", 0.9212, 0.1975, 0.2993], ["Sc", 0.4333, 0.3021, 0.4789], ["Al", 0.2677, 0.2711, 0.2752], ["O", 0.3789, 0.635, 0.4807], ["O", 0.1239, 0.7759, 0.4391], ["Al", 0.3896, 0.4345, 0.8385], ["N", 0.4172, 0.3991, 0.6608], ["O", 0.2411, 0.9985, 0.7126], ["Sc", 0.9003, 0.2122, 0.5368], ["Sc", 0.9269, 0.5572, 0.2953], ["O", 0.6677, 0.0774, 0.5272], ["Al", 0.623, 0.0836, 0.5957], ["O", 0.314, 0.9679, 0.3729], ["O", 0.2313, 0.0594, 0.6132], ["Al", 0.5686, 0.8069, 0.2765], ["O", 0.7194, 0.2958, 0.8099], ["O", 0.3086, 0.3069, 0.5371], ["N", 0.9032, 0.9053, 0.2912], ["Sc", 0.492, 0.9462, 0.3565], ["Al", 0.126, 0.0415, 0.7494], ["Al", 0.2384, 0.682, 0.4573], ["O", 0.958, 0.1413, 0.81], ["Sc", 0.3992, 0.1886, 0.6607], ["N", 0.5728, 0.6816, 0.5903], ["O", 0.1491, 0.9173, 0.2303], ["O", 0.5843, 0.0378, 0.7345], ["Al", 0.8614, 0.9569, 0.8076], ["Al", 0.7467, 0.8145, 0.5542], ["O", 0.5478, 0.2696, 0.7183], ["Al", 0.8841, 0.0704, 0.6343], ["O", 0.4954, 0.1613, 0.4777], ["Sc", 0.5256, 0.6026, 0.4319], ["O", 0.819, 0.3696, 0.2501], ["Al", 0.0825, 0.938, 0.2912], ["Al", 0.5901, 0.5532, 0.636], ["Al", 0.0209, 0.7958, 0.4981], ["O", 0.559, 0.1566, 0.3416], ["O", 0.8515, 0.3925, 0.3616], ["Sc", 0.0653, 0.1283, 0.4263], ["Al", 0.5023, 0.7232, 0.7817], ["Al", 0.9578, 0.3672, 0.4127], ["O", 0.8494, 0.7377, 0.535], ["O", 0.3924, 0.7613, 0.8164], ["O", 0.2037, 0.344, 0.8381], ["O", 0.0192, 0.428, 0.8177], ["Sc", 0.5294, 0.4417, 0.7384], ["Al", 0.6524, 0.1508, 0.4661], ["O", 0.0619, 0.7714, 0.3224], ["O", 0.0767, 0.5215, 0.4489], ["O", 0.2663, 0.563, 0.6012], ["Sc", 0.3986, 0.1957, 0.3567], ["O", 0.1861, 0.8141, 0.8428], ["O", 0.8779, 0.5933, 0.8461], ["Al", 0.9447, 0.4808, 0.5003], ["O", 0.97, 0.7699, 0.6663], ["O", 0.931, 0.9312, 0.8703], ["Al", 0.1106, 0.5889, 0.5902], ["Sc", 0.2948, 0.9889, 0.4543], ["O", 0.127, 0.4265, 0.7259], ["Sc", 0.3842, 0.5164, 0.5484], ["Al", 0.8138, 0.8597, 0.4336], ["Al", 0.8449, 0.0152, 0.3209], ["O", 0.9835, 0.9087, 0.4529], ["O", 0.9066, 0.5153, 0.7406], ["Al", 0.8434, 0.8025, 0.7041], ["O", 0.8036, 0.5117, 0.4798], ["O", 0.8971, 0.6706, 0.2318], ["Al", 0.6616, 0.9358, 0.7239], ["O", 0.2095, 0.2046, 0.2127], ["O", 0.1737, 0.9608, 0.5208], ["Sc", 0.7383, 0.5027, 0.3967], ["Sc", 0.1299, 0.1173, 0.5598], ["O", 0.0017, 0.4177, 0.5549], ["O", 0.5694, 0.9843, 0.431], ["O", 0.4974, 0.1323, 0.6064], ["Al", 0.7993, 0.7224, 0.2756], ["O", 0.4881, 0.5374, 0.8914], ["Sc", 0.3398, 0.878, 0.7811], ["O", 0.7227, 0.6847, 0.4116], ["Al", 0.1766, 0.7881, 0.3716], ["O", 0.5543, 0.5115, 0.5025], ["Al", 0.8689, 0.4501, 0.806], ["O", 0.0482, 0.6579, 0.5343], ["O", 0.1053, 0.5287, 0.3186], ["O", 0.0638, 0.2045, 0.6196], ["Al", 0.7238, 0.5566, 0.5313], ["O", 0.2026, 0.1167, 0.3178], ["O", 0.396, 0.7526, 0.2895], ["O", 0.4987, 0.7695, 0.7114], ["O", 0.2943, 0.7184, 0.3856], ["O", 0.1876, 0.7328, 0.7267], ["O", 0.1807, 0.0538, 0.8167], ["O", 0.4989, 0.8998, 0.589], ["O", 0.1545, 0.2105, 0.7321], ["O", 0.0668, 0.3039, 0.388], ["N", 0.8044, 0.9442, 0.6855], ["O", 0.8746, 0.9859, 0.5718], ["O", 0.8629, 0.0086, 0.3926], ["N", 0.7408, 0.5629, 0.3197], ["Al", 0.3594, 0.1594, 0.84], ["O", 0.4515, 0.5847, 0.3559], ["Sc", 0.0069, 0.8204, 0.8346], ["Al", 0.5528, 0.525, 0.3139], ["Al", 0.5881, 0.1794, 0.7692], ["Sc", 0.2058, 0.3456, 0.6704], ["H", 0.9844, 0.7518, 0.218], ["H", 0.1758, 0.9972, 0.2072], ["H", 0.8181, 0.3699, 0.2113], ["H", 0.1426, 0.2202, 0.1937], ["H", 0.073, 0.4576, 0.8503], ["H", 0.4997, 0.4859, 0.9199], ["H", 0.2069, 0.7493, 0.8612], ["H", 0.7995, 0.5606, 0.8705]]}, "structure_after_r2scan": {"lattice_angstrom": [[10.97, 0.0, 0.0], [-5.485, 9.5, 0.0], [0.0, 0.0, 24.986]], "sites_fractional": [["W", 0.1478, 0.7102, 0.0481], ["S", 0.8133, 0.3755, 0.9862], ["S", 0.8154, 0.3764, 0.1118], ["W", 0.3139, 0.0428, 0.0482], ["S", 0.9797, 0.7096, 0.9856], ["S", 0.9822, 0.7095, 0.1112], ["W", 0.1478, 0.2098, 0.0488], ["S", 0.8108, 0.8744, 0.9868], ["S", 0.813, 0.8757, 0.1128], ["W", 0.3143, 0.5438, 0.0485], ["S", 0.9803, 0.208, 0.9857], ["S", 0.9815, 0.2103, 0.1116], ["W", 0.4807, 0.8764, 0.0493], ["S", 0.1477, 0.5431, 0.9851], ["S", 0.1473, 0.5436, 0.1112], ["W", 0.4799, 0.3751, 0.0489], ["S", 0.1431, 0.0396, 0.9866], ["S", 0.1462, 0.0414, 0.1106], ["W", 0.6461, 0.7095, 0.0499], ["S", 0.3139, 0.3766, 0.9862], ["S", 0.3147, 0.3783, 0.1111], ["W", 0.8136, 0.042, 0.0494], ["S", 0.4814, 0.711, 0.9863], ["S", 0.4793, 0.7095, 0.1124], ["W", 0.6471, 0.2094, 0.0495], ["S", 0.3156, 0.877, 0.9855], ["S", 0.3131, 0.8762, 0.1114], ["W", 0.815, 0.5426, 0.0493], ["S", 0.4819, 0.2096, 0.9862], ["S", 0.4789, 0.2084, 0.112], ["W", 0.9779, 0.8744, 0.0492], ["S", 0.6488, 0.5434, 0.9875], ["S", 0.6473, 0.5417, 0.1121], ["W", 0.9814, 0.3765, 0.0484], ["S", 0.6474, 0.0431, 0.9865], ["S", 0.6473, 0.0426, 0.1124], ["Al", 0.3094, 0.5932, 0.3298], ["Sc", 0.8421, 0.5428, 0.6678], ["Sc", 0.4391, 0.7303, 0.6368], ["N", 0.8444, 0.2786, 0.4677], ["N", 0.7031, 0.606, 0.6992], ["Al", 0.0817, 0.3439, 0.3205], ["O", 0.4479, 0.0699, 0.8097], ["Sc", 0.5352, 0.8615, 0.5057], ["O", 0.2364, 0.779, 0.6251], ["Sc", 0.3231, 0.945, 0.5768], ["N", 0.6732, 0.9718, 0.3071], ["Sc", 0.117, 0.138, 0.8741], ["O", 0.306, 0.1892, 0.8987], ["N", 0.956, 0.8736, 0.7668], ["Sc", 0.7519, 0.2072, 0.306], ["Al", 0.1549, 0.8195, 0.6801], ["O", 0.6926, 0.818, 0.4861], ["O", 0.2495, 0.4022, 0.2956], ["O", 0.3439, 0.8407, 0.4988], ["O", 0.4578, 0.3417, 0.2984], ["O", 0.8025, 0.1544, 0.6177], ["O", 0.4565, 0.3297, 0.8116], ["O", 0.6243, 0.6693, 0.2673], ["O", 0.6867, 0.8641, 0.7893], ["O", 0.4525, 0.5468, 0.7793], ["O", 0.0501, 0.1721, 0.4982], ["O", 0.2828, 0.1573, 0.43], ["Al", 0.0725, 0.5386, 0.7188], ["O", 0.5352, 0.3919, 0.4057], ["Al", 0.0924, 0.2977, 0.7826], ["O", 0.0206, 0.5318, 0.6513], ["O", 0.7056, 0.4906, 0.5993], ["O", 0.9328, 0.1916, 0.3001], ["Sc", 0.4425, 0.2947, 0.4795], ["Al", 0.2835, 0.2676, 0.2759], ["O", 0.3871, 0.6283, 0.483], ["O", 0.1315, 0.7682, 0.4398], ["Al", 0.3932, 0.4373, 0.8373], ["N", 0.4224, 0.3948, 0.6593], ["O", 0.2447, 0.9862, 0.7145], ["Sc", 0.9062, 0.2025, 0.5371], ["Sc", 0.9381, 0.5505, 0.2967], ["O", 0.6736, 0.0704, 0.5278], ["Al", 0.6306, 0.078, 0.5966], ["O", 0.3236, 0.962, 0.3743], ["O", 0.2385, 0.051, 0.6147], ["Al", 0.5789, 0.799, 0.2788], ["O", 0.7152, 0.2911, 0.8144], ["O", 0.3171, 0.2973, 0.5377], ["N", 0.9146, 0.899, 0.2904], ["Sc", 0.5014, 0.9388, 0.3576], ["Al", 0.1317, 0.0333, 0.7503], ["Al", 0.247, 0.6754, 0.459], ["O", 0.9649, 0.1342, 0.81], ["Sc", 0.4062, 0.1846, 0.6603], ["N", 0.5794, 0.6766, 0.5907], ["O", 0.1597, 0.9133, 0.2287], ["O", 0.6311, 0.0643, 0.7295], ["Al", 0.8658, 0.951, 0.8086], ["Al", 0.7538, 0.8073, 0.5545], ["O", 0.5497, 0.2651, 0.7194], ["Al", 0.8916, 0.0624, 0.6343], ["O", 0.5033, 0.1527, 0.4757], ["Sc", 0.5381, 0.6002, 0.435], ["O", 0.8274, 0.3628, 0.2511], ["Al", 0.0944, 0.9325, 0.2903], ["Al", 0.5971, 0.5487, 0.6363], ["Al", 0.0282, 0.7878, 0.4997], ["O", 0.5705, 0.1503, 0.3432], ["O", 0.8626, 0.3866, 0.3626], ["Sc", 0.0747, 0.1221, 0.4274], ["Al", 0.5056, 0.7235, 0.7813], ["Al", 0.9688, 0.3612, 0.4138], ["O", 0.8571, 0.7303, 0.5363], ["O", 0.3959, 0.76, 0.8171], ["O", 0.2083, 0.3387, 0.8384], ["O", 0.0205, 0.4194, 0.8186], ["Sc", 0.5324, 0.4375, 0.7384], ["Al", 0.6606, 0.1417, 0.4658], ["O", 0.0761, 0.7669, 0.3217], ["O", 0.0862, 0.5141, 0.4506], ["O", 0.2715, 0.5532, 0.6029], ["Sc", 0.41, 0.189, 0.358], ["O", 0.1836, 0.8053, 0.8515], ["O", 0.8779, 0.5855, 0.8465], ["Al", 0.9529, 0.4729, 0.5015], ["O", 0.9748, 0.7593, 0.6677], ["O", 0.9359, 0.9271, 0.8717], ["Al", 0.116, 0.5785, 0.5917], ["Sc", 0.3001, 0.9822, 0.4554], ["O", 0.1301, 0.4172, 0.7266], ["Sc", 0.3914, 0.5066, 0.5504], ["Al", 0.8243, 0.8523, 0.4341], ["Al", 0.8566, 0.0088, 0.321], ["O", 0.9934, 0.9027, 0.4548], ["O", 0.904, 0.4978, 0.7414], ["Al", 0.8508, 0.7946, 0.705], ["O", 0.8134, 0.5055, 0.4814], ["O", 0.9052, 0.6605, 0.2327], ["Al", 0.6758, 0.9369, 0.7235], ["O", 0.2313, 0.2077, 0.212], ["O", 0.1814, 0.9526, 0.5224], ["Sc", 0.7476, 0.4932, 0.3982], ["Sc", 0.1379, 0.1095, 0.5607], ["O", 0.0068, 0.409, 0.5564], ["O", 0.5797, 0.9742, 0.4316], ["O", 0.5047, 0.1274, 0.6061], ["Al", 0.8092, 0.7149, 0.2765], ["O", 0.4852, 0.5517, 0.8887], ["Sc", 0.3222, 0.865, 0.7876], ["O", 0.7337, 0.6762, 0.4134], ["Al", 0.187, 0.7822, 0.3724], ["O", 0.5627, 0.5044, 0.5039], ["Al", 0.869, 0.4399, 0.8076], ["O", 0.0592, 0.6519, 0.5356], ["O", 0.1165, 0.5218, 0.3199], ["O", 0.0717, 0.1959, 0.6201], ["Al", 0.7321, 0.5491, 0.5325], ["O", 0.216, 0.1103, 0.3167], ["O", 0.4066, 0.7463, 0.2911], ["O", 0.5056, 0.7768, 0.7118], ["O", 0.3041, 0.7121, 0.3872], ["O", 0.1825, 0.72, 0.7312], ["O", 0.19, 0.0482, 0.8173], ["O", 0.5051, 0.8941, 0.5898], ["O", 0.1635, 0.204, 0.7327], ["O", 0.0775, 0.2977, 0.389], ["N", 0.8136, 0.9347, 0.6851], ["O", 0.8801, 0.9803, 0.5709], ["O", 0.8736, 0.0005, 0.3926], ["N", 0.7534, 0.5577, 0.3216], ["Al", 0.3713, 0.1601, 0.839], ["O", 0.4641, 0.5813, 0.3581], ["Sc", 0.0048, 0.8108, 0.8375], ["Al", 0.5651, 0.5198, 0.3168], ["Al", 0.5988, 0.1761, 0.7682], ["Sc", 0.211, 0.3397, 0.6705], ["H", 0.9916, 0.7405, 0.2181], ["H", 0.1893, 0.9956, 0.2066], ["H", 0.8116, 0.3713, 0.2137], ["H", 0.1733, 0.2347, 0.1926], ["H", 0.0739, 0.4473, 0.8513], ["H", 0.537, 0.5238, 0.9117], ["H", 0.2019, 0.7418, 0.8721], ["H", 0.797, 0.5504, 0.8698]]}, "definitions": "The barrier for holes is the channel's valence edge less the insulator's, and that for electrons is the insulator's conduction edge less the channel's. By our own rule, the glass's valence edge passes over one filled level for every 20 anions, which in oxides usually puts it 0.2 to 0.7 eV under the highest, and with nitrogen can put it further. Its conduction edge passes over up to as many empty levels that are spread over fewer than ten atoms.", "run_times": ["r²SCAN and HSE06 on the channel in our DFT code, 2 runs (3 to 12 atoms): 22 to 28 s each on 16 vCPUs (AMD EPYC, Intel Xeon).", "melt, quench and vibrations of the glass with PET-MAD, 6 runs (119 atoms): 2,508 to 2,598 s each on 4 vCPUs (AMD EPYC).", "r²SCAN relaxation of the glass in our DFT code, 6 runs (119 atoms): 114 to 399 s each on 16 vCPUs (AMD EPYC).", "levels of the glass in our DFT code, once with HSE06 and twice with dielectric-dependent PBE0, 6 runs (119 atoms): 229 to 362 s each on 16 vCPUs (AMD EPYC).", "melt and quench of the film with PET-MAD, 16 runs (145 atoms): 1,000 to 2,717 s each on 4 vCPUs (AMD EPYC, Intel Xeon).", "relaxation of the sheet on the film with PET-MAD and D3, 16 runs (181 atoms): 473 to 828 s each on 4 vCPUs (AMD EPYC).", "r²SCAN+rVV10 relaxation of the stack in our DFT code, 16 runs (181 atoms): 80 to 136 s each on 16 vCPUs (AMD EPYC, Intel Xeon)."]}